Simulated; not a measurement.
{"series": "Ions by the loss of H from NiHX, in the gas", "what_changes": "the ligand X", "about": "These values are gathered from the members' own records, and the series may have further members that aren't given here. A pair of members is compared in the methods that have both. The methods disagree on it if two put it in opposite orders, each by more than any stated margin, and it's otherwise too close to tell if one is within that margin. Signs are counted likewise. A percentage is null where the mean size is within the margin. Agreement between methods doesn't show that they're right.", "quantities": [{"quantity": "the threshold at 0 K of dissociative attachment, with the electron on what is lost, in eV", "methods_and_checks": ["A threshold is the least energy that an electron has to bring for the parts at rest, with no barrier or resonance calculated, and a negative one means that the step gives out energy. Single points in PySCF, in a triple-zeta basis with diffuse functions (quadruple zeta for CCSD(T)), on ωB97X-D3(BJ) structures, with a shared spin–orbit shift and, unless the value is vertical, zero-point energy. A member may never have been made. Each ion has the lowest form that any start reached. Other isomers weren't searched for, and may lie lower. Thresholds of attachment aren't checked against measurements."], "members": [{"member": "e⁻ + NiCpH → NiCp + H⁻ (X = Cp)", "ωB97M-V": 1.98, "PBE0-D3(BJ)": 2.22, "r²SCAN-D4": 2.45, "B2GP-PLYP-D3(BJ)": 1.67, "CCSD(T)": 2.04}, {"member": "e⁻ + Ni(MeCp)H → Ni(MeCp) + H⁻ (X = MeCp, methylcyclopentadienyl)", "ωB97M-V": 2.06, "PBE0-D3(BJ)": 2.29, "r²SCAN-D4": 2.53, "B2GP-PLYP-D3(BJ)": 1.75, "CCSD(T)": 2.1}, {"member": "e⁻ + Ni(EtCp)H → Ni(EtCp) + H⁻ (X = EtCp, ethylcyclopentadienyl)", "ωB97M-V": 2.06, "PBE0-D3(BJ)": 2.3, "r²SCAN-D4": 2.52, "B2GP-PLYP-D3(BJ)": 1.74, "CCSD(T)": 2.1}, {"member": "e⁻ + NiH2 → NiH + H⁻ (X = H)", "note": "The methods disagree on the spin of NiH2: the singlet is lower in B2GP-PLYP-D3(BJ), by up to 0.54 eV. The relaxed NiH2 is taken as the triplet in every method. In the reference determinant of B2GP-PLYP-D3(BJ), NiH is a mixture of spins (⟨S²⟩ is 1.41, against 0.75 for a pure doublet), which makes B2GP-PLYP-D3(BJ) less sure.", "ωB97M-V": 1.19, "PBE0-D3(BJ)": 1.37, "r²SCAN-D4": 1.54, "B2GP-PLYP-D3(BJ)": 1.69, "CCSD(T)": 1.2}, {"member": "e⁻ + NiHF → NiF + H⁻ (X = F)", "note": "In r²SCAN-D4, NiF slid away from the electronic state that it started in.", "ωB97M-V": 1.99, "PBE0-D3(BJ)": 2.23, "r²SCAN-D4": 2.29, "B2GP-PLYP-D3(BJ)": 1.84, "CCSD(T)": 2.06}, {"member": "e⁻ + NiHCl → NiCl + H⁻ (X = Cl)", "note": "In the reference determinant of B2GP-PLYP-D3(BJ), NiCl is a mixture of spins (⟨S²⟩ is 1.59, against 0.75 for a pure doublet), which makes B2GP-PLYP-D3(BJ) less sure. In ωB97M-V and B2GP-PLYP-D3(BJ), NiCl slid away from the electronic state that it started in.", "ωB97M-V": 1.58, "PBE0-D3(BJ)": 1.82, "r²SCAN-D4": 2.03, "B2GP-PLYP-D3(BJ)": 2.38, "CCSD(T)": 1.75}, {"member": "e⁻ + NiHBr → NiBr + H⁻ (X = Br)", "ωB97M-V": 1.5, "PBE0-D3(BJ)": 1.73, "r²SCAN-D4": 1.97, "B2GP-PLYP-D3(BJ)": 1.27, "CCSD(T)": 1.59}, {"member": "e⁻ + NiHI → NiI + H⁻ (X = I)", "note": "In r²SCAN-D4, NiHI slid away from the electronic state that it started in.", "ωB97M-V": 1.36, "PBE0-D3(BJ)": 1.58, "r²SCAN-D4": 1.9, "B2GP-PLYP-D3(BJ)": 1.1, "CCSD(T)": 1.43}, {"member": "e⁻ + NiH(acac) → Ni(acac) + H⁻ (X = acac, acetylacetonato)", "ωB97M-V": 1.61, "PBE0-D3(BJ)": 1.75, "r²SCAN-D4": 1.85, "B2GP-PLYP-D3(BJ)": 1.28}, {"member": "e⁻ + NiH(iPr-amd) → Ni(iPr-amd) + H⁻ (X = iPr-amd, N,N'-diisopropylacetamidinato)", "ωB97M-V": 1.85, "PBE0-D3(BJ)": 2.0, "r²SCAN-D4": 2.14, "B2GP-PLYP-D3(BJ)": 1.54}, {"member": "e⁻ + NiH(dmap) → Ni(dmap) + H⁻ (X = dmap, 1-dimethylamino-2-propoxo)", "note": "In the reference determinant of B2GP-PLYP-D3(BJ), Ni(dmap) is a mixture of spins (⟨S²⟩ is 1.64, against 0.75 for a pure doublet), which makes B2GP-PLYP-D3(BJ) less sure. In B2GP-PLYP-D3(BJ), Ni(dmap) slid away from the electronic state that it started in.", "ωB97M-V": 2.07, "PBE0-D3(BJ)": 2.22, "r²SCAN-D4": 2.33, "B2GP-PLYP-D3(BJ)": 2.87}, {"member": "e⁻ + NiH(dmamp) → Ni(dmamp) + H⁻ (X = dmamp, 1-dimethylamino-2-methyl-2-propoxo)", "note": "In the reference determinant of B2GP-PLYP-D3(BJ), Ni(dmamp) is a mixture of spins (⟨S²⟩ is 1.64, against 0.75 for a pure doublet), which makes B2GP-PLYP-D3(BJ) less sure. In B2GP-PLYP-D3(BJ), Ni(dmamp) slid away from the electronic state that it started in.", "ωB97M-V": 2.06, "PBE0-D3(BJ)": 2.22, "r²SCAN-D4": 2.32, "B2GP-PLYP-D3(BJ)": 2.87}], "agreement": {"margin": 0.05, "all methods": {"on_each_member's_sign": {"agree": 12, "disagree": 0}, "on_each_pair's_order": {"agree": 39, "disagree": 19, "too_close_to_tell": 8}}, "PBE0-D3(BJ) against ωB97M-V": {"on_each_member's_sign": {"agree": 12, "disagree": 0}, "on_each_pair's_order": {"agree": 53, "disagree": 0, "too_close_to_tell": 13}, "mean_difference": 0.202, "mean_absolute_difference_as_percent_of_the_mean_size": 11.4, "mean_absolute_difference_in_changes_between_members_as_percent_of_their_mean_size": 13.2}, "r²SCAN-D4 against ωB97M-V": {"on_each_member's_sign": {"agree": 12, "disagree": 0}, "on_each_pair's_order": {"agree": 52, "disagree": 3, "too_close_to_tell": 11}, "mean_difference": 0.38, "mean_absolute_difference_as_percent_of_the_mean_size": 21.4, "mean_absolute_difference_in_changes_between_members_as_percent_of_their_mean_size": 34.5}, "B2GP-PLYP-D3(BJ) against ωB97M-V": {"on_each_member's_sign": {"agree": 12, "disagree": 0}, "on_each_pair's_order": {"agree": 44, "disagree": 11, "too_close_to_tell": 11}, "mean_difference": 0.0575, "mean_absolute_difference_as_percent_of_the_mean_size": 24.1, "mean_absolute_difference_in_changes_between_members_as_percent_of_their_mean_size": 148.3}, "CCSD(T) against ωB97M-V": {"on_each_member's_sign": {"agree": 8, "disagree": 0}, "on_each_pair's_order": {"agree": 24, "disagree": 0, "too_close_to_tell": 4}, "mean_difference": 0.0688, "mean_absolute_difference_as_percent_of_the_mean_size": 4.0, "mean_absolute_difference_in_changes_between_members_as_percent_of_their_mean_size": 12.8}}}, {"quantity": "the threshold at 0 K of dissociative ionisation, in eV", "methods_and_checks": ["A threshold is the least energy that an electron has to bring for the parts at rest, with no barrier or resonance calculated, and a negative one means that the step gives out energy. Single points in PySCF, in a triple-zeta basis with diffuse functions (quadruple zeta for CCSD(T)), on ωB97X-D3(BJ) structures, with a shared spin–orbit shift and, unless the value is vertical, zero-point energy. A member may never have been made. Each ion has the lowest form that any start reached. Other isomers weren't searched for, and may lie lower. The check that follows covers only the members that are marked as within it. On 16 measured thresholds of dissociative ionisation (of halomethanes, three hydrides and three carbonyls), ωB97M-V is off by a mean of 0.25 eV (2.1%), which passes the limit of 3% that was set beforehand, as do its trends."], "members": [{"member": "e⁻ + NiCpH → NiCp⁺ + H + 2 e⁻ (X = Cp)", "ωB97M-V": 9.67, "PBE0-D3(BJ)": 9.57, "r²SCAN-D4": 9.74, "B2GP-PLYP-D3(BJ)": 9.58, "CCSD(T)": 9.69}, {"member": "e⁻ + Ni(MeCp)H → Ni(MeCp)⁺ + H + 2 e⁻ (X = MeCp, methylcyclopentadienyl)", "note": "The methods disagree on the spin of Ni(MeCp)⁺: the singlet is lower in B2GP-PLYP-D3(BJ), by up to 0.11 eV. The relaxed Ni(MeCp)⁺ is taken as the triplet in every method. ", "ωB97M-V": 9.53, "PBE0-D3(BJ)": 9.41, "r²SCAN-D4": 9.57, "B2GP-PLYP-D3(BJ)": 9.45, "CCSD(T)": 9.55}, {"member": "e⁻ + Ni(EtCp)H → Ni(EtCp)⁺ + H + 2 e⁻ (X = EtCp, ethylcyclopentadienyl)", "note": "The methods disagree on the spin of Ni(EtCp)⁺: the singlet is lower in B2GP-PLYP-D3(BJ), by up to 0.13 eV. The relaxed Ni(EtCp)⁺ is taken as the triplet in every method. ", "ωB97M-V": 9.5, "PBE0-D3(BJ)": 9.38, "r²SCAN-D4": 9.53, "B2GP-PLYP-D3(BJ)": 9.44, "CCSD(T)": 9.52}, {"member": "e⁻ + NiH2 → NiH⁺ + H + 2 e⁻ (X = H)", "note": "The methods disagree on the spin of NiH2: the singlet is lower in B2GP-PLYP-D3(BJ), by up to 0.54 eV. The relaxed NiH2 is taken as the triplet in every method.", "ωB97M-V": 10.54, "PBE0-D3(BJ)": 10.45, "r²SCAN-D4": 10.75, "B2GP-PLYP-D3(BJ)": 10.34, "CCSD(T)": 10.51}, {"member": "e⁻ + NiHF → NiF⁺ + H + 2 e⁻ (X = F)", "ωB97M-V": 11.98, "PBE0-D3(BJ)": 11.92, "r²SCAN-D4": 12.12, "B2GP-PLYP-D3(BJ)": 11.96, "CCSD(T)": 12.01}, {"member": "e⁻ + NiHCl → NiCl⁺ + H + 2 e⁻ (X = Cl)", "ωB97M-V": 11.56, "PBE0-D3(BJ)": 11.46, "r²SCAN-D4": 11.53, "B2GP-PLYP-D3(BJ)": 11.59, "CCSD(T)": 11.64}, {"member": "e⁻ + NiHBr → NiBr⁺ + H + 2 e⁻ (X = Br)", "note": "The methods disagree on the spin of NiBr⁺: the singlet is lower in B2GP-PLYP-D3(BJ), by up to 0.05 eV. The relaxed NiBr⁺ is taken as the triplet in every method.", "ωB97M-V": 11.27, "PBE0-D3(BJ)": 11.15, "r²SCAN-D4": 11.2, "B2GP-PLYP-D3(BJ)": 11.34, "CCSD(T)": 11.37}, {"member": "e⁻ + NiHI → NiI⁺ + H + 2 e⁻ (X = I)", "note": "The methods disagree on the spin of NiI⁺: the singlet is lower in B2GP-PLYP-D3(BJ), by up to 0.43 eV. The relaxed NiI⁺ is taken as the triplet in every method. In r²SCAN-D4, NiHI slid away from the electronic state that it started in. Its own record has more doubts.", "ωB97M-V": 10.71, "PBE0-D3(BJ)": 10.6, "r²SCAN-D4": 10.69, "B2GP-PLYP-D3(BJ)": 10.88, "CCSD(T)": 10.81}, {"member": "e⁻ + NiH(acac) → Ni(acac)⁺ + H + 2 e⁻ (X = acac, acetylacetonato)", "ωB97M-V": 9.61, "PBE0-D3(BJ)": 9.47, "r²SCAN-D4": 9.63, "B2GP-PLYP-D3(BJ)": 9.5}, {"member": "e⁻ + NiH(iPr-amd) → Ni(iPr-amd)⁺ + H + 2 e⁻ (X = iPr-amd, N,N'-diisopropylacetamidinato)", "ωB97M-V": 8.9, "PBE0-D3(BJ)": 8.68, "r²SCAN-D4": 8.76, "B2GP-PLYP-D3(BJ)": 8.37}, {"member": "e⁻ + NiH(dmap) → Ni(dmap)⁺ + H + 2 e⁻ (X = dmap, 1-dimethylamino-2-propoxo)", "ωB97M-V": 9.26, "PBE0-D3(BJ)": 9.07, "r²SCAN-D4": 9.17, "B2GP-PLYP-D3(BJ)": 9.19}, {"member": "e⁻ + NiH(dmamp) → Ni(dmamp)⁺ + H + 2 e⁻ (X = dmamp, 1-dimethylamino-2-methyl-2-propoxo)", "ωB97M-V": 9.19, "PBE0-D3(BJ)": 9.0, "r²SCAN-D4": 9.09, "B2GP-PLYP-D3(BJ)": 9.12}], "agreement": {"margin": 0.05, "all methods": {"on_each_member's_sign": {"agree": 12, "disagree": 0}, "on_each_pair's_order": {"agree": 63, "disagree": 1, "too_close_to_tell": 2}}, "PBE0-D3(BJ) against ωB97M-V": {"on_each_member's_sign": {"agree": 12, "disagree": 0}, "on_each_pair's_order": {"agree": 65, "disagree": 0, "too_close_to_tell": 1}, "mean_difference": -0.13, "mean_absolute_difference_as_percent_of_the_mean_size": 1.3, "mean_absolute_difference_in_changes_between_members_as_percent_of_their_mean_size": 4.5}, "r²SCAN-D4 against ωB97M-V": {"on_each_member's_sign": {"agree": 12, "disagree": 0}, "on_each_pair's_order": {"agree": 64, "disagree": 1, "too_close_to_tell": 1}, "mean_difference": 0.005, "mean_absolute_difference_as_percent_of_the_mean_size": 0.8, "mean_absolute_difference_in_changes_between_members_as_percent_of_their_mean_size": 10.1}, "B2GP-PLYP-D3(BJ) against ωB97M-V": {"on_each_member's_sign": {"agree": 12, "disagree": 0}, "on_each_pair's_order": {"agree": 64, "disagree": 0, "too_close_to_tell": 2}, "mean_difference": -0.08, "mean_absolute_difference_as_percent_of_the_mean_size": 1.2, "mean_absolute_difference_in_changes_between_members_as_percent_of_their_mean_size": 14.7}, "CCSD(T) against ωB97M-V": {"on_each_member's_sign": {"agree": 8, "disagree": 0}, "on_each_pair's_order": {"agree": 27, "disagree": 0, "too_close_to_tell": 1}, "mean_difference": 0.0425, "mean_absolute_difference_as_percent_of_the_mean_size": 0.5, "mean_absolute_difference_in_changes_between_members_as_percent_of_their_mean_size": 4.6}}}, {"quantity": "the threshold at 0 K of dissociative attachment, with the electron on what remains, in eV", "methods_and_checks": ["A threshold is the least energy that an electron has to bring for the parts at rest, with no barrier or resonance calculated, and a negative one means that the step gives out energy. Single points in PySCF, in a triple-zeta basis with diffuse functions (quadruple zeta for CCSD(T)), on ωB97X-D3(BJ) structures, with a shared spin–orbit shift and, unless the value is vertical, zero-point energy. A member may never have been made. Each ion has the lowest form that any start reached. Other isomers weren't searched for, and may lie lower. Thresholds of attachment aren't checked against measurements."], "members": [{"member": "e⁻ + NiCpH → NiCp⁻ + H (X = Cp)", "note": "The singlet of NiCp⁻ lies too close to its triplet to be sure of its spin.", "ωB97M-V": 2.14, "PBE0-D3(BJ)": 2.05, "r²SCAN-D4": 2.23, "B2GP-PLYP-D3(BJ)": 1.48, "CCSD(T)": 2.03}, {"member": "e⁻ + Ni(MeCp)H → Ni(MeCp)⁻ + H (X = MeCp, methylcyclopentadienyl)", "note": "The singlet of Ni(MeCp)⁻ lies too close to its triplet to be sure of its spin.", "ωB97M-V": 2.21, "PBE0-D3(BJ)": 2.12, "r²SCAN-D4": 2.3, "B2GP-PLYP-D3(BJ)": 1.54, "CCSD(T)": 2.09}, {"member": "e⁻ + Ni(EtCp)H → Ni(EtCp)⁻ + H (X = EtCp, ethylcyclopentadienyl)", "note": "The singlet of Ni(EtCp)⁻ lies too close to its triplet to be sure of its spin.", "ωB97M-V": 2.24, "PBE0-D3(BJ)": 2.15, "r²SCAN-D4": 2.33, "B2GP-PLYP-D3(BJ)": 1.57, "CCSD(T)": 2.13}, {"member": "e⁻ + NiH2 → NiH⁻ + H (X = H)", "note": "The methods disagree on the spin of NiH2: the singlet is lower in B2GP-PLYP-D3(BJ), by up to 0.54 eV. The relaxed NiH2 is taken as the triplet in every method. The methods disagree on the spin of NiH⁻: the singlet is lower in B2GP-PLYP-D3(BJ), by up to 0.58 eV. The relaxed NiH⁻ is taken as the triplet in every method.", "ωB97M-V": 1.61, "PBE0-D3(BJ)": 1.49, "r²SCAN-D4": 1.61, "B2GP-PLYP-D3(BJ)": 1.82, "CCSD(T)": 1.49}, {"member": "e⁻ + NiHF → NiF⁻ + H (X = F)", "note": "The methods disagree on the spin of NiF⁻: the singlet is lower in B2GP-PLYP-D3(BJ), by up to 0.20 eV. The relaxed NiF⁻ is taken as the triplet in every method. In ωB97M-V and CCSD(T), NiF⁻ slid away from the electronic state that it started in.", "ωB97M-V": 1.33, "PBE0-D3(BJ)": 1.29, "r²SCAN-D4": 1.33, "B2GP-PLYP-D3(BJ)": 1.39, "CCSD(T)": 1.38}, {"member": "e⁻ + NiHCl → NiCl⁻ + H (X = Cl)", "note": "The methods disagree on the spin of NiCl⁻: the singlet is lower in B2GP-PLYP-D3(BJ), by up to 0.49 eV. The relaxed NiCl⁻ is taken as the triplet in every method.", "ωB97M-V": 1.0, "PBE0-D3(BJ)": 0.97, "r²SCAN-D4": 1.07, "B2GP-PLYP-D3(BJ)": 1.21, "CCSD(T)": 1.07}, {"member": "e⁻ + NiHBr → NiBr⁻ + H (X = Br)", "note": "The methods disagree on the spin of NiBr⁻: the singlet is lower in B2GP-PLYP-D3(BJ), by up to 0.55 eV. The relaxed NiBr⁻ is taken as the triplet in every method. In B2GP-PLYP-D3(BJ), NiBr⁻ slid away from the electronic state that it started in.", "ωB97M-V": 0.91, "PBE0-D3(BJ)": 0.87, "r²SCAN-D4": 0.99, "B2GP-PLYP-D3(BJ)": 1.16, "CCSD(T)": 0.97}, {"member": "e⁻ + NiHI → NiI⁻ + H (X = I)", "note": "The methods disagree on the spin of NiI⁻: the singlet is lower in B2GP-PLYP-D3(BJ), by up to 0.68 eV. The relaxed NiI⁻ is taken as the triplet in every method. In r²SCAN-D4, NiHI slid away from the electronic state that it started in. Its own record has more doubts.", "ωB97M-V": 0.76, "PBE0-D3(BJ)": 0.73, "r²SCAN-D4": 0.93, "CCSD(T)": 0.79}, {"member": "e⁻ + NiH(acac) → Ni(acac)⁻ + H (X = acac, acetylacetonato)", "ωB97M-V": 2.14, "PBE0-D3(BJ)": 1.97, "r²SCAN-D4": 2.02, "B2GP-PLYP-D3(BJ)": 1.53}, {"member": "e⁻ + NiH(iPr-amd) → Ni(iPr-amd)⁻ (rearranged) + H (X = iPr-amd, N,N'-diisopropylacetamidinato)", "note": "Ni(iPr-amd)⁻ has 1 stretched or broken Ni–N bond (4.15 Å). So this value isn't comparable with an intact ion's. In ωB97M-V, Ni(iPr-amd)⁻ is a mixture of spins (⟨S²⟩ is 0.89, against 0.00 for a pure singlet), and no energy is corrected for that. The run of Ni(iPr-amd)⁻ with spin–orbit coupling didn't converge in its own spin, so its values lack that shift.", "ωB97M-V": 2.18, "PBE0-D3(BJ)": 2.11, "r²SCAN-D4": 2.28, "B2GP-PLYP-D3(BJ)": 1.69}, {"member": "e⁻ + NiH(dmap) → Ni(dmap)⁻ + H (X = dmap, 1-dimethylamino-2-propoxo)", "note": "The methods disagree on the spin of Ni(dmap)⁻: the singlet is lower in B2GP-PLYP-D3(BJ), by up to 0.66 eV. The relaxed Ni(dmap)⁻ is taken as the triplet in every method. In B2GP-PLYP-D3(BJ), Ni(dmap)⁻ slid away from the electronic state that it started in.", "ωB97M-V": 2.57, "PBE0-D3(BJ)": 2.42, "r²SCAN-D4": 2.51, "B2GP-PLYP-D3(BJ)": 2.86}, {"member": "e⁻ + NiH(dmamp) → Ni(dmamp)⁻ + H (X = dmamp, 1-dimethylamino-2-methyl-2-propoxo)", "note": "The methods disagree on the spin of Ni(dmamp)⁻: the singlet is lower in B2GP-PLYP-D3(BJ), by up to 0.69 eV. The relaxed Ni(dmamp)⁻ is taken as the triplet in every method. In B2GP-PLYP-D3(BJ), Ni(dmamp)⁻ slid away from the electronic state that it started in.", "ωB97M-V": 2.57, "PBE0-D3(BJ)": 2.42, "r²SCAN-D4": 2.51, "B2GP-PLYP-D3(BJ)": 2.88}]}]}